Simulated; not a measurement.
{"material": "amorphous Ti₅₀Zr₃₁B₁₉", "family": "amorphous metals", "design": {"base": "Ti", "second": "Zr", "second_percent": 31, "third": "B", "third_percent": 19, "fourth": null, "fourth_percent": 0}, "nominal_atomic_percent": {"B": 19.0, "Ti": 50.0, "Zr": 31.0}, "method": "One cell of this glass, which learned potentials quenched from the melt and DFT then relaxed. One cell's values scatter about the glass's. So fast a quench leaves more disorder than a real glass has, and the composition may really crystallise or unmix. VASP then calculated the cells in r²SCAN at one k-point, without spin. A cell counts as relaxed if no force is over 0.15 eV/Å. For the moduli, our DFT code relaxed the atoms of this cell further, to a tolerance of 0.01 eV/Å, in r²SCAN at one k-point, at VASP's volume and with spin treated as in VASP. No atom moved by more than 0.05 Å. Our DFT code then relaxed the atoms again under each of six strains, at ±1%. A cell gives no moduli if an atom then moves by over 0.15 Å. One k-point is coarse for a metal, so a finer mesh could move the moduli either way. The moduli are Voigt's averages, an upper bound. Neighbours are counted within the mean of their solid-angle shells (but within 0.4 Å of the sum of their covalent radii for a pair of B or P with B, Si, P or Ge), and their means are over the atoms. The mean bond length averages each kind of bond's median. The formation energy is from the elements' crystals and molecules, whose runs had their own cutoff and k-meshes, with no correction.", "check_against_measurements": {"summary": "Against measurements on amorphous metals, this method's mean error, and its root-mean-square error in a change, were: density 3% high and 9% (31 cases); Young's modulus 9% low and 17% (58 cases, and 2 with no value). Over amorphous materials of all sorts, they were 1% high and 2% for 50 bond lengths, and 1% high and 13% for 53 coordination numbers. No formation energy or thermal conductivity was compared. Magnetisations were compared almost only for alloys rich in Fe, Co and Ni. The spins start parallel, so a dilute alloy can keep a moment here and really be no ferromagnet, as Co₄₅Y₅₅ did, with 0.12 T. Moduli for which DFT relaxed the atoms under strain, as here, weren't compared with measurements. In those that were, a learned potential proposed how the atoms shift, which relaxes them less fully, and so gives stiffer values. So this record's method is probably further below measured moduli, on average, than that comparison shows.", "properties": {"density": {"bar": "missed, with an error in a change of 9%, against a bar of 5.5% and 80% for predicting no change", "least_change_taken_as_resolved": "10%"}, "Young's modulus": {"bar": "unchecked", "least_change_taken_as_resolved": "22%"}}}, "atoms_in_the_cell": {"B": 20, "Ti": 52, "Zr": 32}, "density_g_per_cm3": 5.341, "youngs_modulus_gpa": 90.063, "mean_coordination": 11.596, "mean_bond_length_angstrom": 2.857, "formation_energy_ev_per_atom": -0.101, "bulk_modulus_gpa": 112.088, "shear_modulus_gpa": 32.964, "failures": [], "structure_from_the_learned_potential": {"cubic_cell_side_angstrom": 12.073, "positions_angstrom": {"B": [[8.671, 1.196, 8.465], [7.01, 1.336, 2.546], [7.799, 0.93, 4.01], [6.091, 9.241, 5.327], [7.78, 11.66, 8.201], [2.475, 0.737, 0.727], [5.935, 3.671, 8.343], [8.677, 2.168, 9.987], [9.782, 0.2, 0.626], [4.273, 0.529, 10.199], [1.491, 11.51, 0.156], [0.297, 11.932, 8.947], [1.077, 3.19, 9.334], [1.578, 8.654, 5.971], [2.69, 7.683, 9.672], [3.521, 6.607, 2.324], [1.277, 5.229, 0.603], [2.012, 6.709, 1.376], [3.328, 6.872, 8.332], [4.308, 9.948, 2.344]], "Ti": [[7.04, 6.299, 8.501], [0.29, 0.822, 1.537], [5.196, 8.132, 3.42], [10.625, 7.617, 11.316], [8.058, 11.456, 1.952], [1.301, 7.172, 11.341], [4.734, 5.298, 7.516], [6.306, 10.98, 3.935], [11.721, 6.441, 1.551], [10.302, 4.804, 3.548], [3.258, 9.117, 7.931], [5.499, 10.614, 9.355], [7.986, 9.564, 6.68], [9.315, 9.975, 11.999], [7.462, 1.131, 6.359], [1.015, 10.606, 7.207], [9.216, 11.324, 4.745], [11.805, 0.609, 4.523], [4.913, 2.253, 6.916], [8.807, 12.064, 10.446], [11.449, 11.699, 11.174], [4.185, 1.998, 11.859], [7.719, 3.351, 3.47], [2.429, 0.637, 5.087], [6.613, 6.911, 5.741], [0.989, 1.717, 7.432], [5.707, 3.135, 1.752], [0.321, 3.172, 4.599], [10.516, 2.212, 11.8], [1.459, 2.977, 11.846], [6.659, 4.017, 5.847], [7.692, 6.186, 3.427], [0.695, 10.374, 4.54], [8.019, 8.963, 3.836], [1.936, 4.774, 7.739], [9.21, 4.331, 10.375], [10.539, 7.762, 3.655], [5.414, 8.358, 7.392], [6.248, 12.032, 11.678], [8.027, 6.862, 11.031], [4.899, 0.241, 1.938], [1.749, 5.166, 3.039], [1.773, 0.866, 10.392], [10.992, 1.943, 9.276], [8.992, 7.79, 1.5], [2.653, 5.398, 10.04], [7.826, 1.976, 0.271], [2.368, 11.181, 2.466], [5.823, 11.272, 6.736], [3.171, 7.031, 5.928], [11.905, 3.583, 1.778], [3.62, 8.24, 0.848]], "Zr": [[6.095, 6.248, 1.121], [10.827, 8.97, 6.108], [3.627, 10.062, 5.075], [10.687, 10.576, 2.434], [6.247, 4.267, 10.664], [1.73, 9.946, 10.091], [11.413, 4.202, 7.454], [5.29, 1.67, 4.326], [10.943, 9.608, 9.306], [9.008, 4.733, 1.044], [7.896, 9.272, 9.497], [0.579, 9.309, 0.821], [9.81, 6.848, 8.551], [1.948, 8.14, 3.384], [9.767, 2.333, 5.699], [8.315, 3.643, 8.032], [4.793, 5.119, 3.838], [0.324, 6.31, 5.331], [6.338, 1.383, 9.228], [10.302, 11.795, 7.427], [3.57, 2.876, 9.229], [2.857, 3.628, 5.523], [0.846, 7.416, 8.186], [2.697, 2.368, 2.558], [3.677, 4.946, 0.563], [6.346, 9.35, 0.841], [9.294, 5.906, 5.817], [3.345, 12.04, 8.038], [5.004, 7.571, 10.313], [9.768, 1.676, 2.655], [3.783, 10.89, 11.813], [11.813, 4.937, 10.61]]}}, "structure_relaxed_by_dft": {"cubic_cell_side_angstrom": 12.048, "positions_angstrom": {"B": [[8.595, 1.119, 8.588], [6.93, 1.287, 2.526], [7.801, 0.945, 3.991], [6.072, 9.252, 5.272], [7.715, 11.628, 8.268], [2.417, 0.746, 0.748], [6.139, 3.846, 8.183], [8.657, 2.136, 10.045], [9.724, 0.15, 0.666], [4.363, 0.515, 10.164], [1.424, 11.508, 0.161], [0.092, 11.839, 9.017], [1.037, 3.022, 9.299], [1.533, 8.637, 5.926], [2.729, 7.802, 9.643], [3.549, 6.596, 2.215], [1.262, 5.213, 0.551], [2.036, 6.652, 1.287], [3.37, 6.983, 8.325], [4.329, 9.946, 2.192]], "Ti": [[7.191, 6.15, 8.275], [0.273, 0.764, 1.677], [5.209, 8.095, 3.186], [10.6, 7.579, 11.48], [8.041, 11.377, 1.986], [1.27, 7.215, 11.239], [4.674, 5.379, 7.532], [6.331, 11.017, 3.939], [11.733, 6.407, 1.651], [10.149, 4.769, 3.724], [3.338, 9.237, 7.881], [5.63, 10.634, 9.516], [8.043, 9.564, 6.578], [9.134, 9.856, 11.9], [7.478, 1.1, 6.359], [1.013, 10.642, 7.25], [9.231, 11.313, 4.693], [11.868, 0.617, 4.773], [4.942, 2.547, 6.82], [8.676, 11.978, 10.508], [11.379, 11.594, 11.217], [4.174, 2.031, 11.819], [7.642, 3.31, 3.477], [2.516, 0.528, 5.022], [6.13, 6.974, 5.562], [1.075, 1.534, 7.524], [5.581, 3.095, 1.812], [0.216, 3.128, 4.153], [10.529, 2.118, 11.783], [1.481, 2.875, 11.872], [6.782, 4.407, 5.896], [7.487, 6.143, 3.525], [0.756, 10.34, 4.463], [7.981, 8.936, 3.916], [1.953, 4.872, 7.869], [9.146, 4.295, 10.577], [10.418, 7.647, 3.722], [5.507, 8.364, 7.405], [6.248, 0.159, 11.824], [8.023, 6.997, 11.049], [4.792, 0.282, 1.989], [1.754, 5.109, 2.915], [1.738, 0.832, 10.291], [10.982, 1.881, 9.303], [8.806, 7.852, 1.584], [2.735, 5.51, 10.051], [7.891, 2.111, 0.333], [2.371, 11.096, 2.416], [5.811, 11.149, 6.76], [3.128, 6.991, 5.955], [11.706, 3.688, 1.498], [3.598, 8.203, 0.693]], "Zr": [[6.127, 6.106, 1.07], [10.907, 9.006, 6.144], [3.688, 9.918, 4.973], [10.598, 10.401, 2.43], [6.239, 4.308, 10.59], [1.726, 9.969, 10.049], [11.572, 3.962, 7.26], [5.277, 1.651, 4.353], [10.959, 9.511, 9.274], [8.982, 4.877, 1.187], [8.012, 9.126, 9.219], [0.587, 9.295, 0.864], [10.04, 6.534, 8.721], [1.956, 8.013, 3.384], [9.74, 2.356, 5.499], [8.567, 3.482, 7.984], [4.627, 5.066, 3.888], [0.303, 6.212, 5.358], [6.339, 1.486, 9.201], [10.173, 11.803, 7.448], [3.552, 2.89, 9.209], [2.477, 3.491, 5.591], [0.876, 7.506, 8.182], [2.707, 2.344, 2.588], [3.667, 4.943, 0.461], [6.284, 9.376, 0.645], [9.152, 6.248, 5.964], [3.58, 0.146, 7.889], [5.095, 7.492, 10.191], [9.795, 1.646, 2.68], [3.755, 10.911, 11.806], [11.859, 4.815, 10.572]]}}, "run_times": ["tight r²SCAN relaxation in our DFT code, 6 runs (96 to 104 atoms): 31 to 222 s each on 16 vCPUs (AMD EPYC, Intel Xeon).", "r²SCAN relaxations in our DFT code at a strain of each sign, 23 runs (96 to 104 atoms): 60 to 239 s each on 16 vCPUs (AMD EPYC, Intel Xeon)."]}